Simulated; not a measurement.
{"formula": "InOCl", "space_group": "Pmmn", "property": "large polarons", "method": {"name": "r²SCAN+rVV10, by Fröhlich's model and Feynman's solution of it, from the band masses, the Born charges and the vibrations at Γ, with the response to a field in r²SCAN", "program": "dft", "known_error": "In our tests on six simple semiconductors and halides, the electrons' coupling lay within 20% of the value that follows from measurements in five (listed by Devreese, arXiv:cond-mat/0004497) and was half of it in CuCl (whose measured phonon we took from memory), and holes, edges of d or f bands and compounds of Pb, Bi or Po weren't tested."}, "notes": ["Spin–orbit coupling is left out. Where an edge is made of the levels of In, other than s levels, it can change that carrier's mass severalfold, and the other values change with the mass.", "Masses are in electron masses, at the polar phonons' energy from each band edge, and α is the Fröhlich coupling. The model leaves out short-range forces, which can trap a carrier whatever its α.", "Here k is in the reciprocal vectors of the cell that is given.", "The remaining notes are on the crystal's structure and ground state.", "The gap in r²SCAN+rVV10 is typically 20 to 30% too narrow, by our tests."], "caution": "The crystal's structure or ground state is in some doubt; see the notes after the results.", "structure": {"origin_choice": 2, "cell": {"a": 3.533, "b": 4.077, "c": 8.064}, "sites": [["In", "2a", 0.25, 0.25, 0.1233], ["O", "2b", 0.25, 0.75, 0.0459], ["Cl", "2b", 0.25, 0.75, 0.6535]], "relaxed_in": "r²SCAN+rVV10", "starting_structure": "a calculated one from the Materials Project"}, "values": {"electron_frohlich_coupling": 1.55, "electron_polaron_binding_meV": 71, "electron_polaron_mass_m_e": 0.46, "hole_frohlich_coupling": null, "hole_polaron_binding_meV": null, "hole_polaron_mass_m_e": null, "mean_longitudinal_polar_phonon_meV": 45}, "ground_state": {"method": "r²SCAN+rVV10", "program": "dft", "energy_above_hull_meV_per_atom": 0, "magnetic_order": "none"}, "notes_on_the_results": {"notes": ["ε∞ is 3.45 and ε₀ is 7.17, and 1/ε∞ − 1/ε₀, as a mean over directions, is 0.147. The longitudinal polar modes that screen most lie between 11 and 73 meV. One mean stands for them only roughly.", "Electrons, at Γ: the conductivity mass is 0.34, and α uses ⟨√m⟩² = 0.34. Summed over the polar modes, α is 1.55, and with a mean phonon of 45 meV the length √(ħ/2mω) is 15.7 Å. The polaron is bound by 71.1 meV, and its mass is 0.46.", "Holes, at the zone-boundary point k = (0.5, 0.5, 0): their bands are flat in some direction, so they have no mass, and the model doesn't apply.", "The remaining notes are on the crystal's structure and ground state.", "Learned potentials relaxed some other structures of this formula and put them higher, and DFT didn't calculate them, so one may still be lower."]}, "run_times": {"this_property": ["r²SCAN+rVV10 finite-difference Γ-point phonons with their ground state (6 atoms, 80 k-points): 15 s on 16 vCPUs (AMD EPYC).", "r²SCAN DFPT permittivity and Born charges with their ground state (6 atoms, 80 k-points, further k-points of its own for the field's response): 21 s on 4 vCPUs (AMD EPYC).", "r²SCAN+rVV10 single point with band energies, 2 runs (6 atoms, 80 k-points, bands at 56 k-points): 11 s each on 4 vCPUs (Intel Xeon).", "Together these used 6.9 vCPU-minutes."]}}